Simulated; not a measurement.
{"formula": "MgCr2O4", "space_group": "Cmcm", "property": "infrared spectrum", "method": {"name": "r²SCAN+U (U = 1 eV on Cr), from the harmonic vibrations at Γ and the Born charges, with those charges from Berry phases, and with the electronic permittivity in HSE06", "program": "dft", "known_error": "In our tests of r²SCAN on 200 measured infrared and Raman lines of 41 crystals, half of the frequencies were within 1.6% and nine in ten within 7%, soft ones worst, but no intensity was compared with a measurement; none of those tests was on a magnet."}, "notes": ["In our tests HSE06's electronic permittivity was 5% below the measured one in MnO, and 7 to 25% below PBEsol+U's in four oxides.", "By symmetry, the optical modes are 6Ag + 4B1g + 2B2g + 6B3g, seen in Raman spectra alone; 7B1u + 7B2u + 4B3u, seen in infrared spectra alone; and 3Au, seen in neither.", "Only a few kinds of bond are examined in naming a mode's motion, so it may also stretch others.", "The magnetic order has less symmetry than the atoms, and the modes are averaged over its domains, so any splitting that it causes is left out.", "The lines are at their harmonic, transverse frequencies. Stability away from Γ wasn't calculated. Intensities are areas, averaged over directions and for a mole of the formula as it's written. A relative one has the largest as 100, and is null where symmetry forbids the line. Brackets give the direction of the field that is absorbed. Only the main shares of the kinetic energy are given.", "The remaining notes are on the crystal's structure and ground state.", "A real form can lie above another if it is made at high pressure or temperature. DFT can also misrank two forms, as r²SCAN puts rutile above anatase, and hcp Co above bcc.", "In our tests on oxides, the gap in r²SCAN with a U missed measured ones by 0.5 eV on average, and was about as often too wide as too narrow.", "r²SCAN+U can choose the wrong magnetic order, or give one to a crystal that really has none."], "caution": "The crystal's structure or ground state is in some doubt; see the notes after the results.", "values": {"infrared_active_lines": 18, "strongest_line_cm-1": 452, "its_intensity_km_per_mol": 1966, "total_intensity_km_per_mol": 5674, "highest_polar_longitudinal_frequency_cm-1": 754, "lines": [{"frequency_cm-1": 74, "symmetry": "Au", "relative_intensity": null, "raman_active": false, "kinetic_energy": "Cr 66%, O 34%"}, {"frequency_cm-1": 93, "symmetry": "B1u (∥ c)", "relative_intensity": 4, "raman_active": false, "kinetic_energy": "O 43%, Cr 36%, Mg 21%"}, {"frequency_cm-1": 157, "symmetry": "B1g", "relative_intensity": null, "raman_active": true, "kinetic_energy": "Mg 63%, O 28%"}, {"frequency_cm-1": 189, "symmetry": "B3u (∥ a)", "relative_intensity": 2, "raman_active": false, "kinetic_energy": "Mg 61%, O 24%", "motion": "stretches Mg–O"}, {"frequency_cm-1": 191, "symmetry": "B1u (∥ c)", "relative_intensity": 18, "raman_active": false, "kinetic_energy": "Mg 49%, Cr 28%, O 23%", "motion": "stretches Mg–O"}, {"frequency_cm-1": 223, "symmetry": "Ag", "relative_intensity": null, "raman_active": true, "kinetic_energy": "Mg 52%, Cr 26%, O 22%"}, {"frequency_cm-1": 226, "symmetry": "B2u (∥ b)", "relative_intensity": 0, "raman_active": false, "kinetic_energy": "O 52%, Cr 45%"}, {"frequency_cm-1": 248, "symmetry": "B2g", "relative_intensity": null, "raman_active": true, "kinetic_energy": "Cr 88%"}, {"frequency_cm-1": 248, "symmetry": "B3g", "relative_intensity": null, "raman_active": true, "kinetic_energy": "Mg 76%, Cr 23%"}, {"frequency_cm-1": 252, "symmetry": "B1g", "relative_intensity": null, "raman_active": true, "kinetic_energy": "Cr 79%"}, {"frequency_cm-1": 276, "symmetry": "B2u (∥ b)", "relative_intensity": 8, "raman_active": false, "kinetic_energy": "O 45%, Mg 31%, Cr 24%"}, {"frequency_cm-1": 286, "symmetry": "B3g", "relative_intensity": null, "raman_active": true, "kinetic_energy": "Cr 64%, Mg 19%, O 18%"}, {"frequency_cm-1": 346, "symmetry": "B1u (∥ c)", "relative_intensity": 0, "raman_active": false, "kinetic_energy": "O 68%, Cr 18%"}, {"frequency_cm-1": 353, "symmetry": "Ag", "relative_intensity": null, "raman_active": true, "kinetic_energy": "Cr 93%"}, {"frequency_cm-1": 386, "symmetry": "B3g", "relative_intensity": null, "raman_active": true, "kinetic_energy": "Cr 77%, O 23%"}, {"frequency_cm-1": 395, "symmetry": "B2u (∥ b)", "relative_intensity": 4, "raman_active": false, "kinetic_energy": "Mg 50%, O 35%"}, {"frequency_cm-1": 421, "symmetry": "B3u (∥ a)", "relative_intensity": 0, "raman_active": false, "kinetic_energy": "O 76%, Mg 22%", "motion": "stretches Mg–O"}, {"frequency_cm-1": 426, "symmetry": "Ag", "relative_intensity": null, "raman_active": true, "kinetic_energy": "Mg 46%, Cr 29%, O 25%", "motion": "stretches Mg–O"}, {"frequency_cm-1": 429, "symmetry": "B1g", "relative_intensity": null, "raman_active": true, "kinetic_energy": "O 74%, Mg 25%", "motion": "stretches Mg–O"}, {"frequency_cm-1": 444, "symmetry": "Au", "relative_intensity": null, "raman_active": false, "kinetic_energy": "O 66%, Cr 34%", "motion": "stretches Cr–O"}, {"frequency_cm-1": 452, "symmetry": "B3u (∥ a)", "relative_intensity": 100, "raman_active": false, "kinetic_energy": "O 67%, Cr 29%", "motion": "stretches Cr–O"}, {"frequency_cm-1": 456, "symmetry": "B1u (∥ c)", "relative_intensity": 21, "raman_active": false, "kinetic_energy": "O 75%, Cr 24%", "motion": "stretches Cr–O"}, {"frequency_cm-1": 463, "symmetry": "B3g", "relative_intensity": null, "raman_active": true, "kinetic_energy": "O 93%", "motion": "stretches Cr–O"}, {"frequency_cm-1": 468, "symmetry": "B2g", "relative_intensity": null, "raman_active": true, "kinetic_energy": "O 88%", "motion": "stretches Cr–O"}, {"frequency_cm-1": 479, "symmetry": "B1g", "relative_intensity": null, "raman_active": true, "kinetic_energy": "O 89%", "motion": "stretches Cr–O"}, {"frequency_cm-1": 491, "symmetry": "Au", "relative_intensity": null, "raman_active": false, "kinetic_energy": "O 100%", "motion": "stretches Cr–O"}, {"frequency_cm-1": 498, "symmetry": "B3u (∥ a)", "relative_intensity": 0, "raman_active": false, "kinetic_energy": "O 99%", "motion": "stretches Cr–O"}, {"frequency_cm-1": 503, "symmetry": "B2u (∥ b)", "relative_intensity": 80, "raman_active": false, "kinetic_energy": "O 65%, Cr 34%", "motion": "stretches Cr–O"}, {"frequency_cm-1": 511, "symmetry": "Ag", "relative_intensity": null, "raman_active": true, "kinetic_energy": "O 72%, Cr 28%", "motion": "stretches Cr–O"}, {"frequency_cm-1": 523, "symmetry": "B1u (∥ c)", "relative_intensity": 26, "raman_active": false, "kinetic_energy": "O 64%, Cr 34%", "motion": "stretches Cr–O"}, {"frequency_cm-1": 539, "symmetry": "B2u (∥ b)", "relative_intensity": 0, "raman_active": false, "kinetic_energy": "O 98%"}, {"frequency_cm-1": 550, "symmetry": "B3g", "relative_intensity": null, "raman_active": true, "kinetic_energy": "O 81%, Cr 19%", "motion": "stretches Cr–O"}, {"frequency_cm-1": 556, "symmetry": "Ag", "relative_intensity": null, "raman_active": true, "kinetic_energy": "O 83%, Cr 17%"}, {"frequency_cm-1": 572, "symmetry": "B1u (∥ c)", "relative_intensity": 20, "raman_active": false, "kinetic_energy": "O 95%", "motion": "stretches Cr–O"}, {"frequency_cm-1": 619, "symmetry": "Ag", "relative_intensity": null, "raman_active": true, "kinetic_energy": "O 92%"}, {"frequency_cm-1": 626, "symmetry": "B2u (∥ b)", "relative_intensity": 0, "raman_active": false, "kinetic_energy": "O 92%", "motion": "stretches Cr–O"}, {"frequency_cm-1": 650, "symmetry": "B1u (∥ c)", "relative_intensity": 2, "raman_active": false, "kinetic_energy": "O 99%", "motion": "stretches Cr–O"}, {"frequency_cm-1": 669, "symmetry": "B2u (∥ b)", "relative_intensity": 3, "raman_active": false, "kinetic_energy": "O 79%, Cr 21%", "motion": "stretches Cr–O"}, {"frequency_cm-1": 702, "symmetry": "B3g", "relative_intensity": null, "raman_active": true, "kinetic_energy": "O 84%", "motion": "stretches Cr–O"}]}, "structure": {"cell": {"a": 2.839, "b": 9.535, "c": 9.691}, "sites": [["Mg", "4c", 0, 0.1121, 0.25], ["Cr", "8f", 0, 0.367, 0.0719], ["O", "4a", 0, 0, 0], ["O", "4c", 0, 0.4617, 0.25], ["O", "8f", 0, 0.2718, 0.6142]], "relaxed_in": "r²SCAN+U (U = 1 eV on Cr)", "starting_structure": "a calculated one from the Materials Project"}, "ground_state": {"method": "r²SCAN+U", "program": "dft", "energy_above_hull_meV_per_atom": 97, "magnetic_order": "antiferromagnetic"}, "notes_on_the_results": {"notes": ["The Born charges, as means over directions and each element's atoms, are 2.39 for Mg, 3.19 for Cr and −2.19 for O. A line's dipole needn't follow from the mean Born charges, since their principal values run from −3.17 to −1.09 for O.", "The remaining notes are on the crystal's structure and ground state.", "The crystal lies 97 meV per atom above another structure of this formula, a measured one (COD 1543900) in space group Fd-3m.", "In rougher runs, whose k-points may differ, another magnetic order lies only 1.0 meV per Cr below the one that is given, and has a gap in r²SCAN+U that is about 0.4 eV narrower."]}, "run_times": {"this_property": ["r²SCAN+U finite-difference Γ-point phonons with their ground state (28 atoms, 60 k-points, spin-polarised): 5.9 min on 16 vCPUs (AMD EPYC).", "r²SCAN+U single point with Berry-phase polarisation, 24 runs (28 atoms, 90 k-points, spin-polarised): 12 to 43 s each on 16 vCPUs, summing to 13 min.", "HSE06 single point (28 atoms, 20 k-points, spin-polarised): 35 s on 16 vCPUs (AMD EPYC).", "HSE06 DFPT permittivity and Born charges with their ground state (28 atoms, 20 k-points, further k-points of its own for the field's response, spin-polarised): 5.8 min on 32 vCPUs (AMD EPYC).", "Together these used 8.3 vCPU-hours."]}}